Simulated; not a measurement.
{"defect": "a vacancy of Ga", "place": "5.1 Å into the In₀.₅Ga₀.₅As from interface 1, the (001) interface of In₀.₅Ga₀.₅As under In₀.₅Al₀.₅As", "stack": "In₀.₅Al₀.₅As on In₀.₅Ga₀.₅As(001)", "series": ["the Ga vacancy in a stack of In₀.₅Al₀.₅As on In₀.₅Ga₀.₅As(001), by its depth at interface 1, the (001) interface of In₀.₅Ga₀.₅As under In₀.₅Al₀.₅As"], "model": "The clean cell has 192 atoms and is 11.8 × 11.8 Å in the plane. It repeats 19 Å of In₀.₅Ga₀.₅As and 16 Å of In₀.₅Al₀.₅As, with no vacuum. The cell is a coherent (001) superlattice of 19 Å of In₀.₅Ga₀.₅As and 16 Å of In₀.₅Al₀.₅As, with InP's r²SCAN lattice constant in the plane (a = 5.907 Å). The In₀.₅Ga₀.₅As is stretched by 0.3%. The In₀.₅Al₀.₅As is stretched by 0.3%. An alloy is ordered, so that each site's four neighbours have their sublattice's mean composition, and its band edges differ somewhat from a random one's. It was built from the ideal lattices, and r²SCAN relaxed its atoms and its period.", "method": "Plane-wave PAW DFT in our DFT code, with waves that fade out about a cutoff of 510 eV and end at 561, the one k-point (¼, ¼, ¼) and 0.01 eV of Gaussian smearing. The meta-GGA r²SCAN and the screened hybrid HSE06 each relaxed all the atoms, at a fixed lattice. The learned potential PET-MAD, which knows no charge, relaxed 70 starts near this site and proposed 32 forms. Rough neutral single points, and then the relaxed states' orbitals, suggested which charges could be stable with the Fermi level between about -0.2 and 1.2 eV on HSE06's scale below. No charge past ±4 was tried, nor past ±2 in a cell that differs from the clean one only by an O atom or an added H. r²SCAN relaxed the likeliest forms, and some that were built by rule, with the charge +3, +2, +1, 0, −1, −2 or −3. In each charge that it held, it also relaxed any new form among the lowest two that another learned potential found from those forms and 32 or more distortions. That search had two rounds, whose starts and forms are counted together, repeats included. The second had more and other distortions, and handed up to twice as many forms to r²SCAN. HSE06 relaxed the lowest of them and further starts, with the charge +3, +2, +1, 0, −1, −2 or −3. Each charge's lowest state was then solved again, in every functional, with a free spin and a search for lower electronic states. A charge counts only if it stays at the defect. Its periodic images are removed by this study's own solution of Komsa and Pasquarello's model, with a Gaussian charge and a fitted dipole between layers of calculated permittivity, lined up at the far atoms. As a check, HSE06 relaxed each state again in a cell of twice the area, without that search. A layer's band edges are calculated apart, in the same functional on a k-mesh, and lined up by the potential at its inner atoms. They are the bulk material's, and lack a thin layer's confinement, though a monolayer's are those of the lone sheet. A crystal's have r²SCAN's shift from spin–orbit coupling, which nothing else has, and a glass's lie in the tails of its bands. No energy has vibrations or temperature.", "known_errors": "Against 10 measured levels of dangling bonds at Si and SiC under SiO₂, HSE06 was 0.58 eV off on average (28% of the gap). That failed our check, as it did no better between like cases than predicting no change. On Si its +1/0 levels were on average 0.31 eV too low (28%), and its 0/−1 levels 0.13 eV too high (12%). On SiC those of a C adatom over a second-layer C, which may not be the measured centre, were 2.01 eV too high (62%). Against 46 measured levels of main-group defects in bulk crystals, placed in the middle of such stacks' channels, HSE06 gave a value for 43, and was 0.13 eV off on average (7% of the gap). That missed our marks, but beat predicting no change between like cases. Against 24 measured levels of transition metals placed likewise, HSE06 was 0.18 eV off on average (13% of the gap). That passed our check. Against 7 measured valence offsets of heterojunctions, HSE06 was 0.12 eV off on average (23% of their size). That missed our marks, but beat predicting no change between like cases. HSE06's isotropic hyperfine couplings were a median of 22% from 9 measured ones. That missed our marks, but beat predicting no change between like cases. This stack's HSE06 barrier for holes from In₀.₅Ga₀.₅As into In₀.₅Al₀.₅As, as a mean over its interfaces, is 0.00 eV (1%) over the median of 2 laboratories' measurements. A 4×4 k-mesh moved r²SCAN's formation energies of seven defects by up to 0.03 eV (about 1%) in a stack on Si that is 12 Å wide, and a Si vacancy's by 0.18 eV (about 5%) in one of 11 Å. The search for forms had one round unless the method says two, and it can miss a lower one, above all in a glass. After one round, a harder search put some charge over 0.1 eV lower in r²SCAN in 18 of 70 random defects, by 0.55 eV on average (19% of those formation energies) and up to 1.3. After two, a third round did so in 8 of 50 others, by 0.47 eV on average (23% of those formation energies) and up to 1.0. A state with fewer than two unpaired electrons had our DFT code's light search for lower electronic states, and its standard one lowered none of 180 such states. In 139 defects, VASP's r²SCAN levels on the same structures differed by 0.02 eV on average (0.8% of the first layer's HSE06 gap).", "notes": ["In HSE06's charge +3, +2, +1 and 0 a neighbouring As has moved into the vacant site and left its own, which makes another defect. So a level between such a charge and another joins two different defects.", "A cell of twice the area moves HSE06's energy of charge +1 by +0.16 eV, so the values aren't converged to better than that.", "HSE06's charge −1 has opposed spins, and is a broken-symmetry state.", "At a level outside the gap of In₀.₅Ga₀.₅As, one of the two charges would in time give its carrier to those bands. It stays at the defect here, since this thin cell's gap is wider or its own atoms hold it."], "conventions": "Edges, levels and orbitals count from each functional's own valence edge of In₀.₅Ga₀.₅As, where that layer comes nearest to the defect. A formation energy has the Fermi level there, and exchanges atoms with α-Ga. A solid element has its r²SCAN structure, a dense k-mesh, and no spin unless it's Cr, Mn, Fe, Co or Ni. A hybrid's energy for a metal is a doubtful zero, as the program often warned there of an unstable state, and its search lowered Co and Ni by 0.1 to 0.3 eV an atom. Atoms keep their numbers in the clean stack. The near atoms' places count from the defect's centre, with z across the layers. Each is at its periodic image nearest that, so a bond may cross the cell's edge. An IAO charge is an atom's charge in our DFT code's intrinsic atomic orbitals. A distortion includes any shift of whole layers against each other, which so small a cell can exaggerate.", "the_site_in_the_clean_stack_in_HSE06": {"atoms": [{"atom": "Ga78", "bonds_angstrom": ["As 2.488", "As 2.488", "As 2.488", "As 2.488"], "bond_angles_degrees": [107.2, 107.2, 107.3, 108.2, 113.5, 113.5], "iao_charge": 0.11}], "distances_between_its_neighbours_angstrom": [4.0, 4.01, 4.01, 4.03, 4.16, 4.16]}, "band_edges_eV": {"HSE06": {"In₀.₅Ga₀.₅As": {"valence": 0.0, "conduction": 0.51}, "In₀.₅Al₀.₅As": {"valence": -0.22, "conduction": 1.11}}, "HISS": {"In₀.₅Ga₀.₅As": {"valence": 0.0, "conduction": 0.83}, "In₀.₅Al₀.₅As": {"valence": -0.24, "conduction": 1.46}}, "TASK": {"In₀.₅Ga₀.₅As": {"valence": 0.0, "conduction": 0.82}, "In₀.₅Al₀.₅As": {"valence": -0.26, "conduction": 1.62}}, "r²SCAN": {"In₀.₅Ga₀.₅As": {"valence": 0.0, "conduction": 0.19}, "In₀.₅Al₀.₅As": {"valence": -0.22, "conduction": 0.85}}, "G₀W₀ from HSE06, in the bulk crystal, on HSE06's scale, with no like correction to the defect's levels": {"known_error": "G₀W₀'s edges aren't shown to be better than the hybrids'. It has no vertex terms or vibrations, its gap of Si is 1.41 eV, or 26% over the 1.12 measured at room temperature, and a start from r²SCAN made seven crystals' gaps 6 to 15% narrower.", "In₀.₅Ga₀.₅As": {"valence": -0.54, "conduction": 0.13}, "In₀.₅Al₀.₅As": {"valence": -0.81, "conduction": 0.78}}}, "lowest held charges as the Fermi level rises through the gap of In₀.₅Ga₀.₅As": {"HSE06": ["+1"], "HISS": ["+1", "−3"], "TASK": ["+1", "−2", "−3"], "r²SCAN": ["+1"]}, "charge_transition_levels": [{"charges": "+3/+2", "eV": {"HSE06": 0.12, "HISS": 0.34, "TASK": -0.08}, "against In₀.₅Ga₀.₅As": {"in the gap": ["HSE06", "HISS"], "under the valence edge": ["TASK"]}, "in_HSE06": {"both_charges_can_be_the_lowest": false, "from the edges of In₀.₅Ga₀.₅As, eV": {"over_valence": 0.12, "under_conduction": 0.39}, "from the edges of In₀.₅Al₀.₅As, eV": {"over_valence": 0.35, "under_conduction": 0.99}, "at the fixed atoms of charge +3": {"vertical_level_eV": 0.68, "relaxation_energy_eV": 0.56}, "eV in a cell of twice the area": 0.08}}, {"charges": "+3/+1", "eV": {"HSE06": -0.22, "HISS": -0.04, "TASK": -0.38, "r²SCAN": -0.44}, "against In₀.₅Ga₀.₅As": {"under the valence edge": ["HSE06", "HISS", "TASK", "r²SCAN"]}, "in_HSE06": {"both_charges_can_be_the_lowest": true, "mass_weighted_distortion_angstrom_root_u": 33.6, "note": "The two charges differ in their bonds, so the distortion and any relaxation energy include that rebonding, which may have a barrier.", "from the edges of In₀.₅Ga₀.₅As, eV": {"over_valence": -0.22, "under_conduction": 0.74}, "from the edges of In₀.₅Al₀.₅As, eV": {"over_valence": 0.0, "under_conduction": 1.33}, "eV in a cell of twice the area": -0.17}}, {"charges": "+2/+1", "eV": {"HSE06": -0.57, "HISS": -0.43, "TASK": -0.67}, "against In₀.₅Ga₀.₅As": {"under the valence edge": ["HSE06", "HISS", "TASK"]}, "in_HSE06": {"both_charges_can_be_the_lowest": false, "mass_weighted_distortion_angstrom_root_u": 33.3, "note": "The two charges differ in their bonds, so the distortion and any relaxation energy include that rebonding, which may have a barrier.", "from the edges of In₀.₅Ga₀.₅As, eV": {"over_valence": -0.57, "under_conduction": 1.08}, "from the edges of In₀.₅Al₀.₅As, eV": {"over_valence": -0.35, "under_conduction": 1.68}, "at the fixed atoms of charge +2": {"vertical_level_eV": 0.04, "relaxation_energy_eV": 0.61}, "eV in a cell of twice the area": -0.41}}, {"charges": "+1/0", "eV": {"HSE06": 0.93, "HISS": 1.13, "TASK": 0.82, "r²SCAN": 0.66}, "against In₀.₅Ga₀.₅As": {"over the conduction edge": ["HSE06", "HISS", "r²SCAN"], "in the gap": ["TASK"]}, "in_HSE06": {"both_charges_can_be_the_lowest": false, "mass_weighted_distortion_angstrom_root_u": 5.6, "from the edges of In₀.₅Ga₀.₅As, eV": {"over_valence": 0.93, "under_conduction": -0.41}, "from the edges of In₀.₅Al₀.₅As, eV": {"over_valence": 1.15, "under_conduction": 0.19}, "at the fixed atoms of charge +1": {"vertical_level_eV": 1.25, "relaxation_energy_eV": 0.32}, "at the fixed atoms of charge 0": {"vertical_level_eV": 0.53, "relaxation_energy_eV": 0.39}, "eV in a cell of twice the area": 0.83}}, {"charges": "+1/−3", "eV": {"HSE06": 0.58, "HISS": 0.73, "TASK": 0.44, "r²SCAN": 0.33}, "against In₀.₅Ga₀.₅As": {"over the conduction edge": ["HSE06", "r²SCAN"], "in the gap": ["HISS", "TASK"]}, "in_HSE06": {"both_charges_can_be_the_lowest": true, "mass_weighted_distortion_angstrom_root_u": 23.3, "note": "The two charges differ in their bonds, so the distortion and any relaxation energy include that rebonding, which may have a barrier.", "from the edges of In₀.₅Ga₀.₅As, eV": {"over_valence": 0.58, "under_conduction": -0.06}, "from the edges of In₀.₅Al₀.₅As, eV": {"over_valence": 0.8, "under_conduction": 0.53}, "eV in a cell of twice the area": 0.53}}, {"charges": "0/−1", "eV": {"HSE06": 0.6, "HISS": 0.6, "TASK": 0.24, "r²SCAN": 0.23}, "against In₀.₅Ga₀.₅As": {"over the conduction edge": ["HSE06", "r²SCAN"], "in the gap": ["HISS", "TASK"]}, "in_HSE06": {"both_charges_can_be_the_lowest": false, "mass_weighted_distortion_angstrom_root_u": 21.7, "note": "The two charges differ in their bonds, so the distortion and any relaxation energy include that rebonding, which may have a barrier.", "from the edges of In₀.₅Ga₀.₅As, eV": {"over_valence": 0.6, "under_conduction": -0.09}, "from the edges of In₀.₅Al₀.₅As, eV": {"over_valence": 0.82, "under_conduction": 0.51}, "eV in a cell of twice the area": 0.66}}, {"charges": "−1/−2", "eV": {"HSE06": 0.23, "HISS": 0.49, "TASK": 0.17, "r²SCAN": 0.05}, "against In₀.₅Ga₀.₅As": {"in the gap": ["HSE06", "HISS", "TASK", "r²SCAN"]}, "in_HSE06": {"both_charges_can_be_the_lowest": false, "from the edges of In₀.₅Ga₀.₅As, eV": {"over_valence": 0.23, "under_conduction": 0.28}, "from the edges of In₀.₅Al₀.₅As, eV": {"over_valence": 0.45, "under_conduction": 0.88}, "at the fixed atoms of charge −1": {"vertical_level_eV": 0.41, "relaxation_energy_eV": 0.19}, "at the fixed atoms of charge −2": {"vertical_level_eV": 0.1, "relaxation_energy_eV": 0.13}, "eV in a cell of twice the area": 0.19}}, {"charges": "−2/−3", "eV": {"HSE06": 0.55, "HISS": 0.7, "TASK": 0.53, "r²SCAN": 0.4}, "against In₀.₅Ga₀.₅As": {"over the conduction edge": ["HSE06", "r²SCAN"], "in the gap": ["HISS", "TASK"]}, "in_HSE06": {"both_charges_can_be_the_lowest": false, "from the edges of In₀.₅Ga₀.₅As, eV": {"over_valence": 0.55, "under_conduction": -0.03}, "from the edges of In₀.₅Al₀.₅As, eV": {"over_valence": 0.77, "under_conduction": 0.56}, "at the fixed atoms of charge −2": {"vertical_level_eV": 0.69, "relaxation_energy_eV": 0.14}, "at the fixed atoms of charge −3": {"vertical_level_eV": 0.43, "relaxation_energy_eV": 0.12}, "eV in a cell of twice the area": 0.45}}], "U = E(q+1) + E(q−1) − 2E(q), in eV, by q": {"+2": {"HSE06": -0.69, "HISS": -0.77, "TASK": -0.59}, "+1": {"HSE06": 1.49, "HISS": 1.56, "TASK": 1.49}, "0": {"HSE06": -0.32, "HISS": -0.53, "TASK": -0.58, "r²SCAN": -0.43}, "−1": {"HSE06": -0.37, "HISS": -0.11, "TASK": -0.07, "r²SCAN": -0.18}, "−2": {"HSE06": 0.32, "HISS": 0.22, "TASK": 0.36, "r²SCAN": 0.35}}, "charge_states": [{"charge": "+3", "formation_energy_eV": {"HSE06": 3.06, "HISS": 3.04, "r²SCAN": 3.66}, "in_HSE06": {"net_spin_moment_mu_B": 0, "atoms": [{"atom": "As82", "bonds_angstrom": {"As66": 2.466, "Ga94": 2.516, "In74": 2.645, "In90": 2.66}, "bond_angles_degrees": [103.8, 106.1, 106.4, 109.7, 110.1, 119.5], "iao_charge": -0.09, "iao_charge_in_the_clean_stack": -0.17}, {"atom": "As86", "bonds_angstrom": {"As66": 2.498, "Ga93": 2.534, "In75": 2.654, "In92": 2.661}, "bond_angles_degrees": [105.6, 106.7, 108.3, 110.0, 110.4, 115.4], "iao_charge": -0.09, "iao_charge_in_the_clean_stack": -0.17}, {"atom": "As66", "bonds_angstrom": {"As82": 2.466, "As86": 2.498, "As70": 2.499}, "bond_angles_degrees": [103.4, 104.1, 105.8], "iao_charge": 0.11, "iao_charge_in_the_clean_stack": -0.17}, {"atom": "As70", "bonds_angstrom": {"As66": 2.499, "Ga62": 2.527, "In76": 2.649, "In60": 2.657}, "bond_angles_degrees": [106.1, 107.2, 109.3, 109.5, 110.1, 114.3], "iao_charge": -0.09, "iao_charge_in_the_clean_stack": -0.17}, {"atom": "In58", "bonds_angstrom": {"As56": 2.563, "As50": 2.564, "As72": 2.565}, "bond_angles_degrees": [115.1, 118.6, 119.1], "iao_charge": 0.37, "iao_charge_in_the_clean_stack": 0.24}, {"atom": "Ga61", "bonds_angstrom": {"As49": 2.404, "As54": 2.412, "As69": 2.419}, "bond_angles_degrees": [117.9, 118.3, 120.4], "iao_charge": 0.24, "iao_charge_in_the_clean_stack": 0.11}, {"atom": "In73", "bonds_angstrom": {"As88": 2.561, "As81": 2.565, "As71": 2.571}, "bond_angles_degrees": [114.8, 118.6, 119.6], "iao_charge": 0.36, "iao_charge_in_the_clean_stack": 0.24}], "distances_across_the_defect_angstrom": {"As82–As66": 2.47, "As86–As66": 2.5, "As66–As70": 2.5, "As82–As86": 3.9, "As82–As70": 3.92, "As86–As70": 3.98}, "new_bonds_angstrom": {"As66–As70": 2.5, "As66–As82": 2.47, "As66–As86": 2.5}, "broken_bonds_angstrom": {"In58–As66": 4.43, "Ga61–As66": 4.69, "As66–In73": 4.43}, "largest_move_of_a_host_atom_angstrom": {"within 5 Å": 2.39, "beyond": 0.16}, "localised_orbitals": [{"eV": 0.65, "spin": "both", "filling": 0.0, "share_on_the_near_atoms": 0.62, "largest_shares": {"In58": 0.15, "In73": 0.14, "Ga61": 0.07, "As66": 0.07}}, {"eV": 1.65, "spin": "both", "filling": 0.0, "share_on_the_near_atoms": 0.46, "largest_shares": {"As66": 0.1, "In58": 0.06, "As86": 0.06, "As82": 0.03}}], "included_correction_for_periodic_images_eV": 0.23, "near_atoms_angstrom": {"As66": [-0.15, 0.01, -0.01], "As70": [1.36, -1.47, -1.34], "As86": [1.36, 1.33, 1.49], "As82": [-1.29, -1.53, 1.54], "In60": [2.94, 0.03, -2.87], "Ga62": [-0.01, -2.93, -2.89], "In75": [2.94, 2.9, 0.03], "Ga93": [0.0, 2.86, 2.98], "In74": [-2.94, -2.97, 0.06], "In90": [-2.91, -0.03, 3.03], "In76": [2.97, -2.99, 0.11], "In92": [2.99, -0.1, 3.02], "Ga94": [0.08, -3.04, 3.02], "In58": [-3.25, -0.24, -3.17], "In73": [-3.23, 3.18, 0.28], "Ga61": [0.29, 3.33, -3.3], "As50": [-1.32, -1.42, -4.37], "As81": [-1.3, 4.39, 1.47], "As65": [-1.37, -4.41, -1.44], "As54": [1.36, 1.47, -4.4], "As69": [1.38, 4.43, -1.43], "As88": [-4.56, 1.38, 1.53], "As72": [-4.58, -1.53, -1.39], "As49": [-1.41, 4.54, -4.49], "As56": [-4.57, 1.55, -4.43], "As71": [-4.57, 4.46, -1.51]}}, "change of HSE06's formation energy in a cell of twice the area, eV": 0.05, "higher_forms_without_the_electronic_search": {"r²SCAN": [{"eV_higher": 0.05, "net_spin_moment_mu_B": 0, "new_bonds_angstrom": {"As66–As86": 2.51, "As70–As86": 2.48, "As82–As86": 2.5}, "broken_bonds_angstrom": {"In75–As86": 4.41, "As86–In92": 4.4, "As86–Ga93": 4.66}}]}}, {"charge": "+2", "formation_energy_eV": {"HSE06": 3.18, "HISS": 3.39}, "in_HSE06": {"net_spin_moment_mu_B": 1, "atoms": [{"atom": "As82", "bonds_angstrom": {"As66": 2.467, "Ga94": 2.513, "In74": 2.654, "In90": 2.661}, "bond_angles_degrees": [103.0, 106.0, 106.0, 110.5, 111.4, 118.8], "iao_charge": -0.1, "iao_charge_in_the_clean_stack": -0.17}, {"atom": "As86", "bonds_angstrom": {"As66": 2.497, "Ga93": 2.529, "In92": 2.658, "In75": 2.659}, "bond_angles_degrees": [106.1, 106.8, 109.1, 110.0, 110.2, 114.4], "iao_charge": -0.1, "iao_charge_in_the_clean_stack": -0.17}, {"atom": "As66", "bonds_angstrom": {"As82": 2.467, "As70": 2.495, "As86": 2.497}, "bond_angles_degrees": [104.6, 104.8, 106.0], "iao_charge": 0.13, "iao_charge_in_the_clean_stack": -0.17}, {"atom": "As70", "bonds_angstrom": {"As66": 2.495, "Ga62": 2.524, "In76": 2.656, "In60": 2.66}, "bond_angles_degrees": [106.6, 108.0, 108.6, 108.8, 110.5, 114.1], "iao_charge": -0.09, "iao_charge_in_the_clean_stack": -0.17}, {"atom": "In58", "bonds_angstrom": {"As72": 2.631, "As56": 2.635, "As50": 2.682}, "bond_angles_degrees": [104.2, 105.3, 106.0], "iao_charge": 0.18, "iao_charge_in_the_clean_stack": 0.24}, {"atom": "Ga61", "bonds_angstrom": {"As49": 2.407, "As54": 2.412, "As69": 2.419}, "bond_angles_degrees": [117.9, 118.5, 119.3], "iao_charge": 0.23, "iao_charge_in_the_clean_stack": 0.11}, {"atom": "In73", "bonds_angstrom": {"As88": 2.617, "As71": 2.628, "As81": 2.674}, "bond_angles_degrees": [105.8, 106.2, 107.7], "iao_charge": 0.19, "iao_charge_in_the_clean_stack": 0.24}], "distances_across_the_defect_angstrom": {"As82–As66": 2.47, "As66–As70": 2.49, "As86–As66": 2.5, "As82–As86": 3.93, "As82–As70": 3.93, "As86–As70": 3.99}, "new_bonds_angstrom": {"As66–As70": 2.49, "As66–As82": 2.47, "As66–As86": 2.5}, "broken_bonds_angstrom": {"In58–As66": 3.93, "Ga61–As66": 4.7, "As66–In73": 3.99}, "largest_move_of_a_host_atom_angstrom": {"within 5 Å": 2.42, "beyond": 0.16}, "hirshfeld_spins": {"In58": 0.21, "In73": 0.18, "As56": 0.07, "As71": 0.06}, "hyperfine_couplings_MHz": [{"atom": "In58", "isotope": "In-115", "isotropic": 671.8, "principal_values": [598.4, 607.3, 809.5]}, {"atom": "In73", "isotope": "In-115", "isotropic": 382.8, "principal_values": [318.9, 326.4, 503.0]}, {"atom": "As66", "isotope": "As-75", "isotropic": 468.4, "principal_values": [459.8, 463.0, 482.5]}, {"atom": "As56", "isotope": "As-75", "isotropic": 15.6, "principal_values": [-10.5, -8.8, 66.2]}], "localised_orbitals": [{"eV": 0.0, "spin": "down", "filling": 0.0, "share_on_the_near_atoms": 0.52, "largest_shares": {"In58": 0.18, "In73": 0.16, "As56": 0.06, "As71": 0.05}}, {"eV": 1.17, "spin": "up", "filling": 0.0, "share_on_the_near_atoms": 0.48, "largest_shares": {"As66": 0.12, "As70": 0.07, "Ga62": 0.04, "In58": 0.04}}, {"eV": 1.21, "spin": "down", "filling": 0.0, "share_on_the_near_atoms": 0.48, "largest_shares": {"As66": 0.13, "As70": 0.08, "Ga62": 0.04, "As86": 0.04}}], "included_correction_for_periodic_images_eV": 0.1, "near_atoms_angstrom": {"As66": [-0.13, -0.02, 0.0], "As86": [1.37, 1.33, 1.48], "As70": [1.37, -1.48, -1.35], "As82": [-1.29, -1.55, 1.54], "In58": [-2.98, 0.26, -2.69], "In73": [-3.0, 2.73, -0.19], "Ga93": [-0.03, 2.87, 2.91], "Ga62": [-0.05, -2.88, -2.89], "In60": [2.95, 0.05, -2.85], "In75": [2.95, 2.88, 0.0], "In90": [-2.94, -0.04, 2.98], "In74": [-2.96, -2.97, 0.03], "In76": [2.98, -3.03, 0.1], "In92": [2.99, -0.12, 3.01], "Ga94": [0.07, -3.07, 3.0], "As50": [-1.4, -1.28, -4.22], "As81": [-1.39, 4.24, 1.32], "Ga61": [0.27, 3.33, -3.28], "As54": [1.36, 1.48, -4.38], "As65": [-1.36, -4.42, -1.44], "As69": [1.39, 4.44, -1.44], "As88": [-4.52, 1.4, 1.47], "As72": [-4.52, -1.46, -1.43], "As56": [-4.55, 1.54, -4.37], "As71": [-4.54, 4.42, -1.5], "As49": [-1.41, 4.56, -4.48]}}, "change of HSE06's formation energy in a cell of twice the area, eV": 0.01}, {"charge": "+1", "formation_energy_eV": {"HSE06": 2.61, "HISS": 2.96, "r²SCAN": 2.77}, "in_HSE06": {"net_spin_moment_mu_B": 0, "atoms": [{"atom": "As82", "bonds_angstrom": {"As66": 2.479, "As86": 2.491, "As70": 2.501}, "bond_angles_degrees": [104.7, 105.0, 106.1], "iao_charge": 0.13, "iao_charge_in_the_clean_stack": -0.17}, {"atom": "As86", "bonds_angstrom": {"As82": 2.491, "Ga93": 2.521, "In75": 2.633, "In92": 2.661}, "bond_angles_degrees": [107.0, 107.5, 107.8, 108.6, 110.8, 114.9], "iao_charge": -0.1, "iao_charge_in_the_clean_stack": -0.17}, {"atom": "As66", "bonds_angstrom": {"As82": 2.479, "Ga61": 2.503, "In73": 2.66, "In58": 2.661}, "bond_angles_degrees": [102.3, 105.0, 105.7, 111.5, 112.3, 118.5], "iao_charge": -0.1, "iao_charge_in_the_clean_stack": -0.17}, {"atom": "As70", "bonds_angstrom": {"As82": 2.501, "Ga62": 2.531, "In60": 2.643, "In76": 2.66}, "bond_angles_degrees": [106.0, 107.4, 108.9, 109.5, 111.2, 113.6], "iao_charge": -0.1, "iao_charge_in_the_clean_stack": -0.17}, {"atom": "In74", "bonds_angstrom": {"As87": 2.674, "As72": 2.685, "As65": 2.746, "In90": 3.011}, "bond_angles_degrees": [98.0, 98.9, 99.5, 100.7, 102.2, 148.9], "iao_charge": 0.11, "iao_charge_in_the_clean_stack": 0.24}, {"atom": "In90", "bonds_angstrom": {"As104": 2.664, "As88": 2.679, "As98": 2.738, "In74": 3.011}, "bond_angles_degrees": [98.1, 100.5, 100.7, 101.1, 101.6, 147.3], "iao_charge": 0.13, "iao_charge_in_the_clean_stack": 0.24}, {"atom": "Ga94", "bonds_angstrom": {"As97": 2.41, "As85": 2.42, "As102": 2.42}, "bond_angles_degrees": [117.9, 118.1, 118.2], "iao_charge": 0.21, "iao_charge_in_the_clean_stack": 0.11}], "distances_across_the_defect_angstrom": {"As82–As66": 2.48, "As82–As86": 2.49, "As82–As70": 2.5, "As86–As66": 3.94, "As66–As70": 3.95, "As86–As70": 3.99}, "new_bonds_angstrom": {"As66–As82": 2.48, "As70–As82": 2.5, "In74–In90": 3.01, "As82–As86": 2.49}, "broken_bonds_angstrom": {"In74–As82": 3.8, "As82–In90": 3.8, "As82–Ga94": 4.66}, "largest_move_of_a_host_atom_angstrom": {"within 5 Å": 2.43, "beyond": 0.22}, "localised_orbitals": [{"eV": 1.22, "spin": "both", "filling": 0.0, "share_on_the_near_atoms": 0.47, "largest_shares": {"As82": 0.12, "As70": 0.07, "As66": 0.05, "Ga79": 0.04}}], "included_correction_for_periodic_images_eV": 0.03, "near_atoms_angstrom": {"As82": [-0.11, 0.02, 0.03], "As70": [1.38, -1.33, -1.45], "As86": [1.4, 1.49, 1.37], "As66": [-1.3, 1.57, -1.5], "In74": [-2.86, -2.56, 0.46], "In90": [-2.89, -0.43, 2.59], "Ga62": [-0.04, -2.87, -2.86], "Ga93": [-0.06, 2.87, 2.9], "In76": [2.96, -2.87, 0.05], "In92": [2.95, -0.05, 2.89], "In58": [-2.95, 0.02, -2.89], "In73": [-2.97, 2.96, 0.04], "In60": [3.0, 0.12, -2.95], "In75": [2.98, 3.04, -0.05], "Ga61": [0.06, 3.07, -2.97], "As65": [-1.41, -4.18, -1.23], "As98": [-1.43, 1.24, 4.19], "Ga94": [0.23, -3.31, 3.26], "As102": [1.37, -1.51, 4.4], "As85": [1.39, -4.44, 1.47], "As72": [-4.48, -1.46, -1.37], "As88": [-4.49, 1.41, 1.48], "As87": [-4.52, -4.4, 1.47], "As104": [-4.54, -1.52, 4.38], "As97": [-1.44, -4.55, 4.49]}}, "change of HSE06's formation energy in a cell of twice the area, eV": 0.16, "higher_forms_without_the_electronic_search": {"r²SCAN": [{"eV_higher": 0.21, "net_spin_moment_mu_B": 0, "new_bonds_angstrom": {"In60–In76": 2.98, "As66–As70": 2.5, "As70–As82": 2.51, "As70–As86": 2.48}, "broken_bonds_angstrom": {"In60–As70": 3.81, "Ga62–As70": 4.69, "As70–In76": 3.83}}]}}, {"charge": "0", "formation_energy_eV": {"HSE06": 3.54, "HISS": 4.09, "r²SCAN": 3.44}, "in_HSE06": {"net_spin_moment_mu_B": 1, "atoms": [{"atom": "As82", "bonds_angstrom": {"As66": 2.487, "As86": 2.494, "As70": 2.503}, "bond_angles_degrees": [104.3, 105.1, 105.7], "iao_charge": 0.14, "iao_charge_in_the_clean_stack": -0.17}, {"atom": "As86", "bonds_angstrom": {"As82": 2.494, "Ga93": 2.523, "In75": 2.633, "In92": 2.673}, "bond_angles_degrees": [107.4, 107.5, 107.9, 108.4, 110.0, 115.4], "iao_charge": -0.11, "iao_charge_in_the_clean_stack": -0.17}, {"atom": "As66", "bonds_angstrom": {"As82": 2.487, "Ga61": 2.5, "In58": 2.659, "In73": 2.666}, "bond_angles_degrees": [102.5, 104.7, 105.6, 111.3, 112.5, 118.7], "iao_charge": -0.11, "iao_charge_in_the_clean_stack": -0.17}, {"atom": "As70", "bonds_angstrom": {"As82": 2.503, "Ga62": 2.525, "In60": 2.639, "In76": 2.676}, "bond_angles_degrees": [107.0, 107.1, 108.5, 109.4, 111.1, 113.5], "iao_charge": -0.1, "iao_charge_in_the_clean_stack": -0.17}, {"atom": "Ga94", "bonds_angstrom": {"As97": 2.5, "As102": 2.513, "As85": 2.526}, "bond_angles_degrees": [105.9, 106.7, 107.4], "iao_charge": -0.03, "iao_charge_in_the_clean_stack": 0.11}, {"atom": "In74", "bonds_angstrom": {"As87": 2.681, "As72": 2.708, "As65": 2.754, "In90": 2.979}, "bond_angles_degrees": [97.4, 98.2, 98.6, 101.5, 102.5, 149.3], "iao_charge": 0.12, "iao_charge_in_the_clean_stack": 0.24}, {"atom": "In90", "bonds_angstrom": {"As104": 2.664, "As88": 2.696, "As98": 2.741, "In74": 2.979}, "bond_angles_degrees": [97.8, 100.5, 100.8, 101.2, 101.5, 147.4], "iao_charge": 0.15, "iao_charge_in_the_clean_stack": 0.24}], "distances_across_the_defect_angstrom": {"As82–As66": 2.49, "As82–As86": 2.49, "As82–As70": 2.5, "As86–As66": 3.93, "As66–As70": 3.96, "As86–As70": 3.98}, "new_bonds_angstrom": {"As66–As82": 2.49, "As70–As82": 2.5, "In74–In90": 2.98, "As82–As86": 2.49}, "broken_bonds_angstrom": {"In74–As82": 3.76, "As82–In90": 3.78, "As82–Ga94": 4.14}, "largest_move_of_a_host_atom_angstrom": {"within 5 Å": 2.4, "beyond": 0.24}, "hirshfeld_spins": {"Ga94": 0.34, "As85": 0.07, "As102": 0.07, "In74": 0.07}, "hyperfine_couplings_MHz": [{"atom": "Ga94", "isotope": "Ga-69", "isotropic": 2140.6, "principal_values": [2074.2, 2074.7, 2273.0]}, {"atom": "In74", "isotope": "In-115", "isotropic": 711.7, "principal_values": [690.3, 704.7, 740.1]}, {"atom": "As102", "isotope": "As-75", "isotropic": 166.9, "principal_values": [146.3, 150.1, 204.3]}, {"atom": "As85", "isotope": "As-75", "isotropic": 125.5, "principal_values": [102.1, 105.3, 169.1]}], "localised_orbitals": [{"eV": 0.55, "spin": "up", "filling": 1.0, "share_on_the_near_atoms": 0.42, "largest_shares": {"Ga94": 0.27, "In74": 0.07, "As85": 0.07, "As102": 0.07}}, {"eV": 1.37, "spin": "up", "filling": 0.0, "share_on_the_near_atoms": 0.46, "largest_shares": {"As82": 0.13, "As70": 0.07, "As66": 0.04, "In76": 0.03}}, {"eV": 1.4, "spin": "down", "filling": 0.0, "share_on_the_near_atoms": 0.45, "largest_shares": {"As82": 0.1, "Ga94": 0.06, "As70": 0.05, "As86": 0.04}}], "included_correction_for_periodic_images_eV": -0.01, "near_atoms_angstrom": {"As82": [-0.11, 0.01, 0.05], "As70": [1.39, -1.35, -1.43], "As86": [1.4, 1.48, 1.38], "As66": [-1.3, 1.56, -1.49], "In74": [-2.84, -2.55, 0.48], "In90": [-2.87, -0.45, 2.59], "Ga62": [-0.05, -2.87, -2.84], "Ga93": [-0.06, 2.87, 2.9], "In58": [-2.96, 0.02, -2.87], "In76": [2.94, -2.92, 0.09], "In92": [2.93, -0.07, 2.93], "Ga94": [-0.14, -2.96, 2.94], "In60": [2.99, 0.12, -2.93], "In73": [-2.96, 2.96, 0.06], "In75": [2.99, 3.03, -0.03], "Ga61": [0.06, 3.06, -2.95], "As65": [-1.41, -4.18, -1.22], "As98": [-1.42, 1.24, 4.19], "As102": [1.34, -1.55, 4.39], "As85": [1.35, -4.42, 1.52], "As72": [-4.49, -1.48, -1.37], "As88": [-4.49, 1.4, 1.49], "As87": [-4.5, -4.4, 1.48], "As104": [-4.52, -1.54, 4.38], "As97": [-1.37, -4.51, 4.46]}}, "change of HSE06's formation energy in a cell of twice the area, eV": 0.07, "higher_forms_without_the_electronic_search": {"HSE06": [{"eV_higher": 0.12, "net_spin_moment_mu_B": 1, "new_bonds_angstrom": {"As66–As82": 2.46, "In74–In90": 3.04, "As82–As86": 2.46}, "broken_bonds_angstrom": {"In74–As82": 3.77, "As82–In90": 3.25, "As82–Ga94": 4.62}}], "r²SCAN": [{"eV_higher": 0.03, "net_spin_moment_mu_B": 1, "new_bonds_angstrom": {"In58–In73": 2.96, "As66–As70": 2.5, "As66–As82": 2.48, "As66–As86": 2.51}, "broken_bonds_angstrom": {"In58–As66": 3.83, "Ga61–As66": 4.19, "As66–In73": 3.76}}, {"eV_higher": 0.11, "net_spin_moment_mu_B": 1, "new_bonds_angstrom": {"As66–As82": 2.47, "In74–In90": 3.03, "As82–As86": 2.47}, "broken_bonds_angstrom": {"In74–As82": 3.75, "As82–In90": 3.22, "As82–Ga94": 4.6}}, {"eV_higher": 0.38, "net_spin_moment_mu_B": 1}]}}, {"charge": "−1", "formation_energy_eV": {"HSE06": 4.14, "HISS": 4.68, "r²SCAN": 3.66}, "in_HSE06": {"net_spin_moment_mu_B": 0, "atoms": [{"atom": "As82", "bonds_angstrom": {"Ga94": 2.458, "In74": 2.597, "In90": 2.621}, "bond_angles_degrees": [96.5, 100.8, 101.2], "iao_charge": -0.25, "iao_charge_in_the_clean_stack": -0.17}, {"atom": "As86", "bonds_angstrom": {"Ga93": 2.458, "In75": 2.597, "In92": 2.621}, "bond_angles_degrees": [96.5, 100.8, 101.2], "iao_charge": -0.25, "iao_charge_in_the_clean_stack": -0.17}, {"atom": "As66", "bonds_angstrom": {"Ga61": 2.459, "In58": 2.617, "In73": 2.627}, "bond_angles_degrees": [106.3, 112.3, 113.0], "iao_charge": -0.09, "iao_charge_in_the_clean_stack": -0.17}, {"atom": "As70", "bonds_angstrom": {"Ga62": 2.46, "In60": 2.618, "In76": 2.627}, "bond_angles_degrees": [106.3, 112.4, 113.0], "iao_charge": -0.09, "iao_charge_in_the_clean_stack": -0.17}], "distances_across_the_defect_angstrom": {"As82–As86": 3.51, "As82–As70": 3.77, "As86–As66": 3.77, "As82–As66": 4.05, "As86–As70": 4.05, "As66–As70": 4.17}, "largest_move_of_a_host_atom_angstrom": {"within 5 Å": 0.32, "beyond": 0.05}, "hirshfeld_spins": {"As66": -0.5, "As70": 0.5}, "localised_orbitals": [{"eV": -0.23, "spin": "up", "filling": 1.0, "share_on_the_near_atoms": 0.35, "largest_shares": {"As82": 0.12, "As86": 0.06, "As70": 0.03, "As104": 0.03}}, {"eV": 0.54, "spin": "up", "filling": 0.0, "share_on_the_near_atoms": 0.66, "largest_shares": {"As66": 0.44}}, {"eV": 0.54, "spin": "down", "filling": 0.0, "share_on_the_near_atoms": 0.67, "largest_shares": {"As70": 0.44}}], "included_correction_for_periodic_images_eV": 0.02, "near_atoms_angstrom": {"As82": [-1.13, -1.34, 1.31], "As86": [1.13, 1.34, 1.31], "As66": [-1.37, 1.57, -1.5], "As70": [1.37, -1.57, -1.5], "In90": [-2.83, -0.09, 2.87], "In92": [2.83, 0.09, 2.87], "In75": [2.87, 2.89, 0.16], "In74": [-2.87, -2.89, 0.16], "Ga93": [0.09, 2.9, 2.89], "Ga94": [-0.09, -2.91, 2.89], "In60": [2.94, 0.02, -2.86], "In58": [-2.94, -0.02, -2.86], "In73": [-2.94, 2.96, 0.09], "In76": [2.94, -2.96, 0.09], "Ga61": [0.02, 3.01, -2.93], "Ga62": [-0.02, -3.01, -2.93], "As65": [-1.39, -4.42, -1.43]}}, "change of HSE06's formation energy in a cell of twice the area, eV": 0.13, "higher_forms_without_the_electronic_search": {"r²SCAN": [{"eV_higher": 0.23, "net_spin_moment_mu_B": 0, "new_bonds_angstrom": {"In58–In73": 2.89, "Ga61–In73": 2.83, "As66–As70": 2.51, "As66–As82": 2.48, "As66–As86": 2.52}, "broken_bonds_angstrom": {"In58–As66": 3.85, "Ga61–As66": 4.1, "As66–In73": 3.59}}, {"eV_higher": 0.37, "net_spin_moment_mu_B": 0, "new_bonds_angstrom": {"As66–As82": 2.49, "As70–As82": 2.52, "In74–In90": 2.91, "As82–As86": 2.52, "In90–Ga94": 2.78}, "broken_bonds_angstrom": {"In74–As82": 3.78, "As82–In90": 3.46, "As82–Ga94": 4.13, "As88–In90": 3.21}}, {"eV_higher": 0.51, "net_spin_moment_mu_B": 0, "new_bonds_angstrom": {"As66–As86": 2.53, "As70–As86": 2.49, "In75–In92": 2.89, "In75–Ga93": 2.76, "As82–As86": 2.51}, "broken_bonds_angstrom": {"As68–In75": 3.13, "In75–As86": 3.49, "As86–In92": 3.84, "As86–Ga93": 4.13}}]}}, {"charge": "−2", "formation_energy_eV": {"HSE06": 4.37, "HISS": 5.17, "r²SCAN": 3.71}, "in_HSE06": {"net_spin_moment_mu_B": 1, "atoms": [{"atom": "As82", "bonds_angstrom": {"Ga94": 2.446, "In74": 2.601, "In90": 2.604}, "bond_angles_degrees": [97.1, 101.0, 102.4], "iao_charge": -0.24, "iao_charge_in_the_clean_stack": -0.17}, {"atom": "As86", "bonds_angstrom": {"Ga93": 2.445, "In75": 2.601, "In92": 2.604}, "bond_angles_degrees": [97.1, 101.0, 102.4], "iao_charge": -0.24, "iao_charge_in_the_clean_stack": -0.17}, {"atom": "As66", "bonds_angstrom": {"Ga61": 2.447, "In58": 2.599, "In73": 2.631}, "bond_angles_degrees": [101.0, 106.4, 107.6], "iao_charge": -0.17, "iao_charge_in_the_clean_stack": -0.17}, {"atom": "As70", "bonds_angstrom": {"Ga62": 2.447, "In60": 2.599, "In76": 2.631}, "bond_angles_degrees": [101.1, 106.4, 107.6], "iao_charge": -0.17, "iao_charge_in_the_clean_stack": -0.17}], "distances_across_the_defect_angstrom": {"As82–As86": 3.51, "As82–As70": 3.63, "As86–As66": 3.63, "As66–As70": 3.74, "As82–As66": 3.89, "As86–As70": 3.89}, "largest_move_of_a_host_atom_angstrom": {"within 5 Å": 0.29, "beyond": 0.05}, "hirshfeld_spins": {"As70": 0.26, "As66": 0.26, "As67": 0.06, "As71": 0.06}, "hyperfine_couplings_MHz": [{"atom": "As70", "isotope": "As-75", "isotropic": 320.3, "principal_values": [229.7, 232.5, 498.8]}, {"atom": "As66", "isotope": "As-75", "isotropic": 319.3, "principal_values": [229.1, 231.9, 497.1]}, {"atom": "In76", "isotope": "In-115", "isotropic": -64.7, "principal_values": [-83.5, -80.6, -30.1]}, {"atom": "In73", "isotope": "In-115", "isotropic": -64.5, "principal_values": [-83.3, -80.4, -29.9]}], "localised_orbitals": [{"eV": -0.02, "spin": "down", "filling": 1.0, "share_on_the_near_atoms": 0.43, "largest_shares": {"As82": 0.13, "As86": 0.12, "In74": 0.04, "In75": 0.04}}, {"eV": 0.03, "spin": "up", "filling": 1.0, "share_on_the_near_atoms": 0.35, "largest_shares": {"As86": 0.07, "As82": 0.05, "As66": 0.05, "As70": 0.05}}, {"eV": 0.09, "spin": "up", "filling": 1.0, "share_on_the_near_atoms": 0.38, "largest_shares": {"As66": 0.1, "As70": 0.1, "As67": 0.04, "As71": 0.04}}, {"eV": 0.14, "spin": "down", "filling": 1.0, "share_on_the_near_atoms": 0.48, "largest_shares": {"As66": 0.09, "As70": 0.09, "As86": 0.07, "As82": 0.07}}, {"eV": 0.66, "spin": "down", "filling": 0.0, "share_on_the_near_atoms": 0.64, "largest_shares": {"As70": 0.21, "As66": 0.21, "As67": 0.05, "As71": 0.05}}], "included_correction_for_periodic_images_eV": 0.11, "near_atoms_angstrom": {"As86": [1.15, 1.33, 1.34], "As82": [-1.15, -1.33, 1.34], "As66": [-1.23, 1.41, -1.41], "As70": [1.22, -1.42, -1.41], "In90": [-2.85, -0.1, 2.87], "In92": [2.85, 0.1, 2.87], "In75": [2.86, 2.87, 0.14], "In74": [-2.86, -2.87, 0.14], "In60": [2.9, -0.04, -2.85], "In58": [-2.9, 0.04, -2.85], "In73": [-2.87, 2.89, 0.01], "In76": [2.87, -2.89, 0.01], "Ga93": [0.1, 2.91, 2.89], "Ga94": [-0.1, -2.91, 2.89], "Ga61": [-0.04, 2.94, -2.91], "Ga62": [0.04, -2.95, -2.91], "As65": [-1.37, -4.4, -1.44]}}, "change of HSE06's formation energy in a cell of twice the area, eV": 0.09}, {"charge": "−3", "formation_energy_eV": {"HSE06": 4.92, "HISS": 5.88, "r²SCAN": 4.11}, "in_HSE06": {"net_spin_moment_mu_B": 0, "atoms": [{"atom": "As82", "bonds_angstrom": {"Ga94": 2.441, "In90": 2.593, "In74": 2.604}, "bond_angles_degrees": [97.3, 101.1, 103.7], "iao_charge": -0.23, "iao_charge_in_the_clean_stack": -0.17}, {"atom": "As86", "bonds_angstrom": {"Ga93": 2.441, "In92": 2.593, "In75": 2.604}, "bond_angles_degrees": [97.3, 101.1, 103.8], "iao_charge": -0.23, "iao_charge_in_the_clean_stack": -0.17}, {"atom": "As66", "bonds_angstrom": {"Ga61": 2.429, "In58": 2.588, "In73": 2.589}, "bond_angles_degrees": [98.5, 103.8, 104.1], "iao_charge": -0.24, "iao_charge_in_the_clean_stack": -0.17}, {"atom": "As70", "bonds_angstrom": {"Ga62": 2.429, "In60": 2.588, "In76": 2.589}, "bond_angles_degrees": [98.5, 103.8, 104.1], "iao_charge": -0.24, "iao_charge_in_the_clean_stack": -0.17}], "distances_across_the_defect_angstrom": {"As82–As86": 3.52, "As82–As70": 3.57, "As86–As66": 3.57, "As66–As70": 3.69, "As82–As66": 3.83, "As86–As70": 3.83}, "largest_move_of_a_host_atom_angstrom": {"within 5 Å": 0.28, "beyond": 0.07}, "localised_orbitals": [{"eV": 0.16, "spin": "both", "filling": 1.0, "share_on_the_near_atoms": 0.48, "largest_shares": {"As82": 0.14, "As86": 0.13, "In74": 0.04, "In75": 0.04}}, {"eV": 0.27, "spin": "both", "filling": 1.0, "share_on_the_near_atoms": 0.45, "largest_shares": {"As86": 0.08, "As66": 0.07, "As70": 0.07, "As82": 0.07}}, {"eV": 0.48, "spin": "both", "filling": 1.0, "share_on_the_near_atoms": 0.56, "largest_shares": {"As70": 0.17, "As66": 0.17, "As67": 0.05, "As71": 0.05}}], "included_correction_for_periodic_images_eV": 0.25, "near_atoms_angstrom": {"As86": [1.16, 1.33, 1.35], "As82": [-1.16, -1.33, 1.35], "As66": [-1.19, 1.4, -1.33], "As70": [1.19, -1.41, -1.33], "In60": [2.87, -0.1, -2.81], "In58": [-2.87, 0.1, -2.81], "In75": [2.85, 2.87, 0.12], "In74": [-2.85, -2.87, 0.12], "In90": [-2.87, -0.09, 2.86], "In92": [2.87, 0.09, 2.86], "Ga93": [0.09, 2.91, 2.87], "Ga94": [-0.09, -2.91, 2.87], "In73": [-2.88, 2.9, -0.06], "In76": [2.88, -2.9, -0.06], "Ga61": [-0.11, 2.94, -2.87], "Ga62": [0.11, -2.94, -2.87], "As65": [-1.36, -4.4, -1.44]}}, "change of HSE06's formation energy in a cell of twice the area, eV": -0.01}], "charges_tried_and_not_held": {"r²SCAN": {"+2": "a hole lay in the stack's own filled states, wholly or in part"}}, "agreement_of_the_functionals": {"formation_energies_of_one_sign": "7 of 7"}, "run_times": ["r²SCAN relaxation in our DFT code (192 atoms): 98 s on 16 vCPUs (AMD EPYC).", "search of the defect's forms with the learned potential PET-MAD, 2 runs (191 atoms): 133 to 178 s each on 16 vCPUs (Intel Xeon).", "r²SCAN single point with a search for lower states in our DFT code (192 atoms): 137 s on 32 vCPUs (AMD EPYC).", "r²SCAN rough single points on the proposed forms in our DFT code, 6 runs (191 atoms): 266 to 377 s each on 16 vCPUs (AMD EPYC 9755, Intel Xeon 6975P-C).", "r²SCAN relaxation in our DFT code, 69 runs (191 to 192 atoms): 13 to 59 s each on one H100.", "relaxations with a learned potential, and not DFT, 11 runs (191 atoms): 3 to 7 s each on one shared H100.", "r²SCAN single point with a search for lower states in our DFT code, 6 runs (191 atoms): 16 to 38 s each on one H100.", "HSE06 relaxation in our DFT code (192 atoms): 211 s on 32 vCPUs (AMD EPYC).", "HSE06 single point with a search for lower states in our DFT code (192 atoms): 59 s on one H200.", "HSE06 relaxation in our DFT code, 16 runs (191 to 384 atoms): 23 to 308 s each on one H100.", "HSE06 single point with a search for lower states in our DFT code, 15 runs (191 atoms): 63 to 139 s each on one H100.", "HISS single point with a search for lower states in our DFT code, 8 runs (191 to 192 atoms): 78 to 117 s each on one H100.", "TASK single point with a search for lower states in our DFT code, 7 runs (191 atoms): 17 to 33 s each on one H100.", "TASK single point with a search for lower states in our DFT code (192 atoms): 144 s on 32 vCPUs (AMD EPYC)."]}